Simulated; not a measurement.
{"formula": "TlNiIO6", "space_group": "P312", "property": "electric field gradients and quadrupole couplings", "method": {"name": "r²SCAN", "program": "our DFT code", "known_error": "In our tests on 74 crystals, none a known magnet or with a U, 83 quadrupole couplings lay typically 10% from the measured ones, but small ones can be far off, and in four salts with nearly degenerate d orbitals Fe's Mössbauer splittings were mostly 1.6 to 3 times too large."}, "notes": ["The gradients are for atoms at rest. Vzz is the tensor's principal value of largest size. A coupling is the size of eQVzz/h, for the isotope's tabulated quadrupole moment Q (Stone, IAEA, INDC(NDS)-0833, 2021).", "Spin–orbit coupling is left out, which can move the gradients at and beside Tl and I. In our tests it moved some heavy elements' by next to nothing, and Bi's in Bi₂Se₃ by over half.", "We haven't compared a gradient at Tl with measurement, so the known error doesn't cover it.", "The gradients are those of the magnetic state, whose order, uneven filling of the orbitals or slight distortion can give a site a gradient or an asymmetry that the structure's symmetry forbids. Where it makes a site's atoms differ, the largest is given. An NQR line leaves out the hyperfine field of that order, which would split it.", "The remaining notes are on the crystal's structure and ground state.", "Without a U, r²SCAN can turn an insulating oxide or halide with moments into a metal.", "r²SCAN can give a metal moments that are too large, or that the real one lacks, and can choose the wrong order."], "caution": "Some of these results are doubtful; see the notes after them.", "structure": {"cell": {"a": 5.148, "c": 4.744}, "sites": [["Tl", "1a", 0, 0, 0], ["Ni", "1d", "1/3", "2/3", 0.5], ["I", "1f", "2/3", "1/3", 0.5], ["O", "6l", 0.3731, 0.0176, 0.7233]], "relaxed_in": "r²SCAN", "starting_structure": "a calculated one from the Alexandria database"}, "values": {"sites": {"Tl": {"Vzz_1e21_V_per_m2": -4.37, "asymmetry": 0.0}, "Ni": {"Vzz_1e21_V_per_m2": null}, "I": {"Vzz_1e21_V_per_m2": 1.85, "asymmetry": 0.0, "Vzz_axis": "along c", "isotope": "127I", "quadrupole_coupling_size_MHz": 30.8, "highest_NQR_line_MHz": 9.23}, "O": {"Vzz_1e21_V_per_m2": 14.3, "asymmetry": 0.76, "isotope": "17O", "quadrupole_coupling_size_MHz": 8.85, "highest_NQR_line_MHz": 2.44}}}, "ground_state": {"method": "r²SCAN", "program": "our DFT code", "energy_above_hull_meV_per_atom": 0, "magnetic_order": "antiferromagnetic", "kind_of_order_is_decided_in_this_method": false}, "repeats": [{"of": "a calculation of field gradients", "report": ["Where the record gives no value, any figure that this repeat has for it isn't a value either.", "Electric field gradients at I, by VASP in r²SCAN, for the crystal at rest. Vzz is the tensor's principal value of largest size, in 10²¹ V/m², and η its asymmetry. C_Q is the size of eQVzz/h, for ¹²⁷I, which has spin 5/2 and Q = −688 mb. Every atom is held where it was in our DFT code's calculation of the field gradients.", "I: Vzz = +2.37 along c and η = 0.00, so ¹²⁷I has C_Q = 39.5 MHz and its highest NQR line at 11.8 MHz.", "Vzz at other sites: Tl −4.43, Ni +0.10, O +14.7. Vzz at Ni is unsure, since it changes much with the k-points.", "Spin–orbit coupling is left out, which can move the gradients at and beside Tl and I.", "In our tests in r²SCAN, gradients of over 10²¹ V/m² differed between the two codes by 2.5% in the median, and by 14% or more at one site in ten.", "The number of sites follows from the structure, which the repeat holds, so it isn't checked."]}], "notes_on_the_results": {"notes": ["In 10²¹ V/m², Vzz comes out as +0.13 (asymmetry 0.07) at Ni. That isn't given as a value, since it changes much with the k-points.", "By Löwdin's projections, I's p orbital along the axis of Vzz holds 0.83 electrons, and the two across it 0.83 each on average. These counts move charge from anions to cations, so they compare only between sites with like neighbours, and to about 0.03 electron. In our tests an imbalance of under 0.2 electron followed the gradient poorly.", "At Tl and O, a coarser mesh of k-points may change the gradient by up to a quarter, or by 0.04 × 10²¹ V/m² where it is small.", "The remaining notes are on the crystal's structure and ground state.", "The magnetic order is undecided, since the lowest states are too close to rank with confidence."]}, "run_times": {"this_property": ["Our DFT code, r²SCAN single point with electric field gradients, 2 runs (18 atoms, spin-polarised): 30 s (392 k-points) and 2.7 min (900 k-points) on 16 vCPUs.", "Our DFT code, r²SCAN single point (18 atoms, 550 k-points, spin-polarised): 89 s on 16 vCPUs (Intel Xeon).", "Together these used 75 vCPU-minutes."]}}